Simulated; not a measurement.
{"formula": "Ca2Ag3Au4", "space_group": "Fmmm", "property": "Bader charges", "method": {"name": "r²SCAN, with Bader's analysis of the density", "program": "our DFT code", "known_error": "In our tests on over 100 crystals, our DFT code's and VASP's mean charges of an element differed by 0.01 e in the median, and by about 0.3 e at most, in perchlorates, where our DFT code's match a calculation with all the electrons."}, "notes": ["A Bader charge is not an oxidation state: in a salt it's usually smaller, and in an alloy it also counts how the atoms share the space.", "Our own script averages the atoms' charges, and gives any maximum of the density on a bond between two like atoms of a non-metal or metalloid to those atoms.", "Electrons between the atoms, as in an electride, count as an atom's unless the density has a maximum there.", "The values leave out spin–orbit coupling."], "values": {"mean_charges_e": {"Ca": 1.45, "Ag": -0.15, "Au": -0.61}, "mean_basin_volumes_Å3": {"Ca": 13.6, "Ag": 19.8, "Au": 24.0}}, "structure": {"cell": {"a": 5.478, "b": 9.441, "c": 14.139}, "sites": [["Ca", "8i", 0, 0, 0.3555], ["Ag", "4a", 0, 0, 0], ["Ag", "8e", 0.25, 0.25, 0], ["Au", "16m", 0, 0.1629, 0.171]], "relaxed_in": "r²SCAN", "starting_structure": "a calculated one from the Alexandria database"}, "ground_state": {"method": "r²SCAN", "program": "our DFT code", "energy_above_hull_meV_per_atom": 55, "magnetic_order": "none"}, "run_times": {"this_property": ["Our DFT code, r²SCAN single point with Bader charges (9 atoms, 480 k-points): 29 s on 4 vCPUs (AMD EPYC)."]}}